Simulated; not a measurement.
{"formula": "Cs3FeO4", "space_group": "Imm2", "property": "effective masses", "method": {"name": "r²SCAN+U without spin–orbit coupling or phonons, as the bare bands' conductivity masses, averaged over each edge's carriers at 300 K", "program": "The DFT code and BoltzTraP2 26.3.1"}, "notes": ["A carrier's mass is the harmonic mean over directions.", "The distance to the next band is the least at one k-point, among the states within 0.1 eV of the edge.", "The masses are averaged over magnetic domains.", "The moments are held in their order, which a real crystal may have lost at 300 K. Another order, even of nearly the same energy, can halve or double a heavy mass.", "Values are capped at 50 mₑ. A heavier mass is only rough, and the interpolation's noise can make it far too light.", "These masses can depend strongly on the U, and with the same U two codes differed by a quarter in one of our tests. Real carriers in such a crystal may hop as small polarons, which are left out.", "The remaining notes are on the crystal's structure and ground state.", "In our tests on oxides, the gap in r²SCAN with a U missed measured ones by 0.5 eV on average, and was about as often too wide as too narrow.", "r²SCAN+U can choose the wrong magnetic order, or give one to a crystal that really has none."], "caution": "Some of these results are doubtful; see the notes after them.", "structure": {"cell": {"a": 6.238, "b": 9.119, "c": 6.564}, "sites": [["Cs", "2a", 0, 0, 0], ["Cs", "4d", 0, 0.242, 0.4826], ["Fe", "2b", 0, 0.5, 0.026], ["O", "4c", 0.2795, 0, 0.6772], ["O", "4d", 0, 0.3299, 0.9056]], "relaxed_in": "r²SCAN+U (U = 2.5 eV on Fe)", "starting_structure": "a calculated one from the Open Quantum Materials Database"}, "values": {"electron_mass_mₑ": "over 50", "electron_masses_by_direction_mₑ": {"along c": "over 50", "along a": "over 50", "along b": "over 50"}, "electron_density_of_states_mass_mₑ": 27, "effective_density_of_conduction_states_at_300_K_per_cm3": 3.5e+21, "distance_to_the_next_conduction_band_of_its_spin_eV": 0.35, "hole_mass_mₑ": 17, "hole_masses_by_direction_mₑ": {"along b": 13, "along c": 15, "along a": 28}, "hole_density_of_states_mass_mₑ": 15, "effective_density_of_valence_states_at_300_K_per_cm3": 1.4e+21, "distance_to_the_next_valence_band_of_its_spin_eV": 0.89}, "ground_state": {"method": "r²SCAN+U", "program": "dft", "energy_above_hull_meV_per_atom": 37, "magnetic_order": "antiferromagnetic"}, "notes_on_the_results": {"notes": ["Electrons: 79 mₑ along c, 310 along a and 510 along b, with a harmonic mean of 170. Their density-of-states mass, with all bands and valleys, is 26.8 mₑ. At the edge's own wavevector, the next band of its spin lies 0.38 eV higher. Among the states within 0.1 eV of the edge, that vertical distance falls to about 0.35 eV.", "The gap of these bands, 0.96 eV, is well under HSE06's, 2.30, but HSE06 can overstate the gaps of such compounds, so either may be the nearer.", "The magnetic cell is twice as large as the crystal's primitive cell. That folds the bands, so the next band can be the same one, brought from another wavevector.", "The remaining notes are on the crystal's structure and ground state.", "The crystal lies 37 meV per atom above another structure of this formula, one built by analogy with a form of Cs₃NbO₄, in space group P2_1/c."], "on_the_method": {"known_error": "We have no test on magnets or on bands as narrow as its electrons' and holes', whose masses depend strongly on the functional and the U, and whose real carriers often hop as small polarons."}}, "run_times": {"this_property": ["r²SCAN+U single point with band energies, 5 runs (16 atoms, 108 k-points, spin-polarised): from 29 s (bands at 1 k-point) to 2.1 min (bands at 320 k-points) on 16 vCPUs (Intel Xeon), summing to 6.3 min.", "BoltzTraP2, band interpolation and Boltzmann transport (16 atoms, 6 bands, 117 irreducible k-points): 4 s on 4 vCPUs (Intel Xeon).", "Together these used 1.7 vCPU-hours."]}}